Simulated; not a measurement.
{"formula": "Li(NH3)I", "space_group": "Cmc2_1", "property": "electric field gradients and quadrupole couplings", "method": {"name": "r²SCAN+rVV10", "program": "dft", "known_error": "In our tests on 74 crystals, 83 quadrupole couplings of various elements lay typically 10% from the measured ones, and within 25% four times in five, though small ones can be far off."}, "notes": ["The gradients are for atoms at rest. Vzz is the tensor's principal value of largest size. A coupling is the size of eQVzz/h, for the isotope's tabulated quadrupole moment Q (Stone, IAEA, INDC(NDS)-0833, 2021). A site's number counts its element's sites in the structure's order.", "Spin–orbit coupling is left out, which can move the gradients at and beside I. In our tests it moved some heavy elements' by next to nothing, and Bi's in Bi₂Se₃ by over half.", "Our tests had no ²H, and no ¹⁴N in a molecule. Where water or a CH₃, NH₃ or NH₄ group turns, a measured coupling is an average, and can be far smaller.", "The remaining notes are on the crystal's structure and ground state.", "The gap in r²SCAN+rVV10 is typically 20 to 30% too narrow, by our tests.", "With spin–orbit coupling a gap in r²SCAN+rVV10 is usually too narrow, so it needn't be nearer the real one than the gap without."], "structure": {"cell": {"a": 4.523, "b": 14.207, "c": 5.894}, "sites": [["Li", "4a", 0, 0.1739, 0], ["N", "4a", 0, 0.0726, 0.235], ["H", "4a", 0, 0.1023, 0.3921], ["H", "8b", 0.179, 0.0292, 0.2305], ["I", "4a", 0, 0.3468, 0.2243]], "relaxed_in": "r²SCAN+rVV10", "starting_structure": "a calculated one from the Materials Project"}, "values": {"sites": {"Li": {"Vzz_1e21_V_per_m2": -0.23, "asymmetry": 0.0, "isotope": "7Li", "quadrupole_coupling_size_MHz": 0.223, "highest_NQR_line_MHz": 0.111}, "N": {"Vzz_1e21_V_per_m2": -7.26, "asymmetry": 0.02, "isotope": "14N", "quadrupole_coupling_size_MHz": 3.59, "highest_NQR_line_MHz": 2.71}, "H1": {"Vzz_1e21_V_per_m2": 3.57, "asymmetry": 0.09, "isotope": "2H", "quadrupole_coupling_size_MHz": 0.247, "highest_NQR_line_MHz": 0.191}, "H2": {"Vzz_1e21_V_per_m2": 3.57, "asymmetry": 0.1, "isotope": "2H", "quadrupole_coupling_size_MHz": 0.247, "highest_NQR_line_MHz": 0.191}, "I": {"Vzz_1e21_V_per_m2": -4.11, "asymmetry": 0.46, "Vzz_axis": "at 86° to its shortest bond (to Li)", "isotope": "127I", "quadrupole_coupling_size_MHz": 68.4, "highest_NQR_line_MHz": 19.7}}}, "ground_state": {"method": "r²SCAN+rVV10", "program": "dft", "energy_above_hull_meV_per_atom": 0, "magnetic_order": "none"}, "notes_on_the_results": {"notes": ["By Löwdin's projections, I's p orbital along the axis of Vzz holds 1.92 electrons, and the two across it 1.89 each on average. These counts move charge from anions to cations, so they compare only between sites with like neighbours, and to about 0.03 electron. In our tests an imbalance of under 0.2 electron followed the gradient poorly.", "The remaining notes are on the crystal's structure and ground state.", "The crystal's relaxation began in space group P2_1 with 12 atoms in the primitive cell, and ended within 0.03 Å of the higher symmetry of space group Cmc2_1."]}, "run_times": {"this_property": ["r²SCAN+rVV10 single point with electric field gradients (12 atoms, 200 k-points): 11 s on 16 vCPUs (AMD EPYC).", "r²SCAN+rVV10 single point (12 atoms, 200 k-points): 12 s on 16 vCPUs (AMD EPYC).", "Together these used 6.1 vCPU-minutes."]}}